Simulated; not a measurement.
{"formula": "Y8As3Te4Se", "space_group": "R-3m", "property": "Bader charges", "method": {"name": "r²SCAN+rVV10, with Bader's analysis of the density", "program": "our DFT code", "known_error": "In our tests on over 100 crystals, our DFT code's and VASP's mean charges of an element differed by 0.01 e in the median, and by about 0.3 e at most, in perchlorates, where our DFT code's match a calculation with all the electrons."}, "notes": ["A Bader charge is not an oxidation state: in a salt it's usually smaller, and in an alloy it also counts how the atoms share the space.", "Our own script averages the atoms' charges, and gives any maximum of the density on a bond between two like atoms of a non-metal or metalloid to those atoms.", "Electrons between the atoms, as in an electride, count as an atom's unless the density has a maximum there.", "The values leave out spin–orbit coupling."], "values": {"mean_charges_e": {"Y": 1.71, "As": -2.07, "Te": -1.45, "Se": -1.66}, "mean_basin_volumes_Å3": {"Y": 16.4, "As": 33.8, "Te": 40.1, "Se": 32.3}}, "structure": {"cell": {"a": 8.35, "c": 21.135}, "sites": [["Y", "6c", 0, 0, 0.2388], ["Y", "18h", 0.1639, 0.8361, 0.0943], ["As", "9d", 0.5, 0, 0.5], ["Te", "3a", 0, 0, 0], ["Te", "9e", 0.5, 0, 0], ["Se", "3b", 0, 0, 0.5]], "relaxed_in": "r²SCAN+rVV10", "starting_structure": "a calculated one from the Alexandria database"}, "ground_state": {"method": "r²SCAN+rVV10", "program": "our DFT code", "energy_above_hull_meV_per_atom": 13, "magnetic_order": "none"}, "run_times": {"this_property": ["Our DFT code, r²SCAN+rVV10 single point with Bader charges (16 atoms, 8×8×8 k-mesh): 15 s on 16 vCPUs (AMD EPYC)."]}}